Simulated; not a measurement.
{"formula": "Bi4O3(BO3)2", "space_group": "P2_1/c", "property": "the electronic and static permittivities, Born charges and optical vibrations at Γ", "method": {"name": "the dielectric response, starting from the crystal as relaxed in r²SCAN0", "program": "our DFT code", "run_in": "r²SCAN0", "by_quantity": ["birefringence: r²SCAN0, of the electrons alone, at long wavelengths; in size", "refractive index: r²SCAN0, of the electrons alone, at long wavelengths"], "in_general": "Perturbation theory gives the electronic permittivity and, except in most magnets, the Born charges. Where it can't take the ground state's functional, another stands in. Harmonic vibrations give the ions' part. Against measurements, r²SCAN's electronic permittivity was typically 5% off (HSE06's 2%), at worst 31% high or 66% low, and the top frequency 3%. Across 120 crystals, r²SCAN's static permittivity was typically 4% off below 20, and 21% above. Our DFT code gives the electrons' response and force constants. A repeat uses VASP. Our own scripts take slopes where runs give only forces or Berry phases, impose symmetry and sum rules, find the modes, and apply Gonze and Lee's formulas.", "caveats": ["Our DFT code calculated the response to a field and the vibrations at Γ by perturbation theory in r²SCAN0, for the relaxed crystal. The force constants come from a coarser k-mesh than usual, and are corrected by the change that r²SCAN shows between the two. The field's k-mesh was a little too coarse. So the response is corrected by two thirds of the change that r²SCAN shows from that mesh to a converged one, since HSE06's electronic permittivity changed by about that share in our tests.", "Those differ slightly, which adds to the error of any difference between the runs, and can by itself fail a check."]}, "caution": "Some of these results are doubtful; see the notes after them.", "structure": {"cell": {"a": 11.059, "b": 6.653, "c": 11.003, "beta": 91.11}, "sites": [["Bi", "4e", 0.0059, 0.0788, 0.1571], ["Bi", "4e", 0.1565, 0.5697, 0.0196], ["Bi", "4e", 0.3052, 0.0527, 0.9888], ["Bi", "4e", 0.4942, 0.0164, 0.3471], ["B", "4e", 0.253, 0.235, 0.7654], ["B", "4e", 0.274, 0.7359, 0.2453], ["O", "4e", -0.0024, 0.6115, 0.8996], ["O", "4e", 0.1173, 0.5952, 0.5027], ["O", "4e", 0.1565, 0.6788, 0.2188], ["O", "4e", 0.1809, 0.2317, 0.8669], ["O", "4e", 0.2137, 0.1836, 0.1583], ["O", "4e", 0.3109, 0.7207, 0.8607], ["O", "4e", 0.3516, 0.7566, 0.6482], ["O", "4e", 0.3648, 0.1535, 0.782], ["O", "4e", 0.4215, 0.1526, 0.513]], "relaxed_in": "r²SCAN0", "starting_structure": "a measured one from the Crystallography Open Database"}, "values": {"electronic_permittivity": 4.48, "static_permittivity": null, "refractive_index": 2.117, "birefringence": 0.042, "lowest_optical_vibration_at_Γ_in_cm⁻¹": 25, "highest_vibration_at_Γ_without_the_longitudinal_shift_in_cm⁻¹": 1385, "highest_vibration_at_Γ_with_the_longitudinal_shift_in_cm⁻¹": 1387}, "notes_on_the_results": {"notes": ["Our DFT code calculated the response to a field and the vibrations at Γ by perturbation theory in r²SCAN0, for the relaxed crystal. The force constants come from a coarser k-mesh than usual, and are corrected by the change that r²SCAN shows between the two. The field's k-mesh was a little too coarse. So the response is corrected by two thirds of the change that r²SCAN shows from that mesh to a converged one, since HSE06's electronic permittivity changed by about that share in our tests. Uncorrected, its mean is 4.42.", "Electronic permittivity ε∞, with the ions held: 4.38 along b, and from 4.50 to 4.56 in the plane of a and c, with a mean of 4.48. Well below the gap and above the vibrations, the mean gives a refractive index of 2.117, and the birefringence is 0.042.", "Born charges in e, as means over directions, with their range over an element's sites: Bi +4.38 to +4.72, B +2.24 to +2.26, O −2.78 to −2.29.", "The static permittivity is too unsure to count as a result. A polar vibration, at 25 cm⁻¹, is too near zero to tell whether the crystal would distort, since for such a vibration a real frequency under 26 cm⁻¹ can't be told from an imaginary one. As calculated, the static permittivity would be 267 along b, and from 17.1 to 51.6 in the plane of a and c, with a mean of 112. The polar vibrations' mean frequency, weighted by what each adds and taken over inverse squares, is only roughly 28 cm⁻¹.", "Optical vibrations at Γ, without the longitudinal shift, run from 25 to 1385 cm⁻¹, and number 177. The lowest one's kinetic energy is 57% Bi and 39% O, and the highest one's 74% B and 26% O. With the field that a long polar wave brings, the highest frequency in any direction is 1387 cm⁻¹."], "on_the_method": {"caveats": ["The static permittivity is too unsure to count as a result. A polar vibration, at 25 cm⁻¹, is too near zero to tell whether the crystal would distort, since for such a vibration a real frequency under 26 cm⁻¹ can't be told from an imaginary one."]}}, "run_times": {"this_calculation": ["Our DFT code, r²SCAN0 DFPT Γ-point phonons with their ground state (60 atoms, 8 k-points): 5.2 h on 32 vCPUs (AMD EPYC).", "Our DFT code, r²SCAN DFPT Γ-point phonons with their ground state, 2 runs (60 atoms): 4.9 min (8 k-points) and 5.5 min (12 k-points) on 16 vCPUs (Intel Xeon).", "Our DFT code, r²SCAN0 single point (60 atoms, 4 k-points): 47 s on 16 vCPUs (AMD EPYC).", "Our DFT code, r²SCAN0 DFPT permittivity and Born charges with their ground state (60 atoms, 4 k-points): 10 min on 32 vCPUs (AMD EPYC).", "Our DFT code, r²SCAN DFPT permittivity and Born charges with their ground state (60 atoms, 4 k-points): 3.6 min on 16 vCPUs (AMD EPYC).", "Our DFT code, r²SCAN DFPT permittivity and Born charges with their ground state (60 atoms, 12 k-points, further k-points of its own for the field's response): 53 s on 16 vCPUs (AMD EPYC).", "Together these used 176 vCPU-hours."]}}